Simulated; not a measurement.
{"formula": "TlMnSbTe3", "space_group": "P2_1/m", "property": "magnetic ordering temperature, exchange couplings and magnons", "method": {"name": "r²SCAN linear response, with a classical Monte Carlo", "program": "The DFT code and UppASD 6.0.2"}, "notes": ["The spins are turned slightly, with all the electrons free to relax, and the energy is mapped on E = −Σ J e·e over pairs of unit vectors, so a positive J favours parallel spins.", "The magnons are from linear spin-wave theory without anisotropy.", "The Curie–Weiss temperature is much rougher than an ordering temperature, and can have the wrong sign where couplings compete.", "A coupling's neighbours are the number of such pairs that an atom of its first site has, on average.", "With the same couplings, quantum spins S would have mean-field and Curie–Weiss temperatures (S + 1)/S times as large as these classical ones.", "The values leave out spin–orbit coupling.", "The remaining notes are on the crystal's structure and ground state.", "Without a U, the gap in r²SCAN+rVV10 of a compound with moments on an open d shell can be several times too narrow.", "With spin–orbit coupling a gap in r²SCAN+rVV10 is usually too narrow, so it needn't be nearer the real one than the gap without.", "r²SCAN+rVV10 can choose the wrong magnetic order, or give one to a crystal that really has none."], "caution": "Some of these results are doubtful; see the notes after them.", "structure": {"cell": {"a": 9.234, "b": 4.422, "c": 9.994, "beta": 103.56}, "sites": [["Tl", "2e", 0.1894, 0.25, 0.2313], ["Mn", "2e", 0.0766, 0.25, 0.5962], ["Sb", "2e", 0.6681, 0.25, 0.127], ["Te", "2e", 0.1055, 0.25, 0.8749], ["Te", "2e", 0.5572, 0.25, 0.8325], ["Te", "2e", 0.781, 0.25, 0.4738]], "relaxed_in": "r²SCAN+rVV10", "starting_structure": "a calculated one from the Alexandria database"}, "values": {"neel_temperature_K": 30, "mean_field_temperature_K": 481, "curie_weiss_temperature_K": -746, "model_keeps_the_order": true, "magnon_bandwidth_meV": 37, "fastest_magnon_speed_km_per_s": 8.9, "slowest_magnon_speed_km_per_s": 2.7, "mean_spins_with_what_they_induce_μB": {"Mn": 4.83}, "chief_couplings": [{"pair": "Mn–Mn", "distance_Å": 3.05, "neighbours": 2, "spins": "opposed", "J_meV": -78.8}, {"pair": "Mn–Mn", "distance_Å": 4.42, "neighbours": 2, "spins": "parallel", "J_meV": -17.3}, {"pair": "Mn–Mn", "distance_Å": 8.8, "neighbours": 2, "spins": "opposed", "J_meV": -0.39}, {"pair": "Mn–Mn", "distance_Å": 11.87, "neighbours": 2, "spins": "parallel", "J_meV": 0.19}, {"pair": "Mn–Mn", "distance_Å": 11.87, "neighbours": 2, "spins": "opposed", "J_meV": -0.04}]}, "ground_state": {"method": "r²SCAN+rVV10", "program": "dft", "energy_above_hull_meV_per_atom": 15, "magnetic_order": "antiferromagnetic"}, "notes_on_the_results": {"notes": ["In this calculation it is an insulator.", "All of one atom's couplings add up to: Mn +124 meV. In such a sum each counts as positive where it favours this order. The model fades them out between 7 and 14 Å, and each sum is of the faded ones, though the chief couplings are given whole. In the model, parallel spins lie 159 meV per spin above this order, with the structure held.", "In the model this order is stable against every small turn, so no spiral, canting or other order lies lower.", "In one direction its order has next to no stiffness, since its layers or chains are hardly coupled or since couplings cancel, and a lone layer or chain of such spins never quite orders. So the Monte Carlo's figure is only an estimate: the temperature at which the order spreads across the finite sample that was simulated, or across one of its layers. Whether and where the real crystal orders would depend on its anisotropy and on quantum fluctuations, which are left out.", "The response is on a k-mesh of 30 points, with a smearing of 0.05 eV.", "For Cr, Mn, Fe and Ni, r²SCAN's couplings are usually too strong (judging by Alaei et al., arXiv:2504.15764). Classical spins order too low, which partly hides that in the temperature.", "The remaining notes are on the crystal's structure and ground state.", "The ground state's band edges weren't searched for again with spin–orbit coupling, so its gap with that may be too wide."]}, "run_times": {"this_property": ["r²SCAN single point (24 atoms, 18 k-points, spin-polarised, light settings): 19 s on 16 vCPUs (Intel Xeon).", "r²SCAN single point with exchange couplings (24 atoms, 30 k-points, spin-polarised): 4.0 min on 16 vCPUs (Intel Xeon).", "UppASD, classical Heisenberg Monte Carlo temperature scan with the model's ground state and spin waves (4 spins and 124 couplings per cell, supercells of some thousands of spins): 3.9 min on 2 vCPUs (AMD EPYC).", "UppASD, classical Heisenberg Monte Carlo temperature scan with the model's ground state and spin waves, repeated with runs 16 times as long (4 spins and 124 couplings per cell, supercells of some thousands of spins): 20 min on 4 vCPUs (AMD EPYC).", "Together these used 2.6 vCPU-hours."]}}